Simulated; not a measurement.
{"formula": "MoRh2Zn2", "space_group": "Cmmm", "property": "orbital make-up of the electronic states", "method": {"name": "r²SCAN, with Löwdin's projections of the states", "program": "our DFT code", "known_error": "In our tests on 61 crystals, our DFT code and VASP agreed within 0.05 eV on a centre and 1 point on a share nine times in ten, but another choice of orbitals often changes a share by 10 to 60% of itself, and typically moves a centre by 0.1 eV, or by 0.3 for an early metal's d and 0.7 for a metal's p."}, "notes": ["Our DFT code projects the states on free atoms' orbitals, made orthogonal by Löwdin's method, and our own script averages over energy, so counts and shares are approximate.", "A shell's centre is the mean energy of the middle 80% of its filled states, over all its element's atoms, and its marks are the means around their 10% and 90% points. Its count includes its share of the bonds, so a formally empty shell has one too.", "In our tests against measurement (in arXiv:1505.05245 and arXiv:2007.11150), r²SCAN put the d states of Zn and Cd 1.6 to 3.2 eV too high.", "Energies are from the Fermi level, and states are counted down to −12 eV, or −17 for Mo 4d and Zn 3d. A shell may have gaps between its marks, so its centre is a mean and needn't be a level. Weight in a distant band can pull a mark far out, and the centre too.", "Densities of states are of both spins, and are converged to about 5%, except beside narrow peaks and in dips. Those at the Fermi level are averaged over about 0.1 eV, so beside a steep edge they take in its tail.", "The rest of the states lies in shells that aren't named, such as most elements' outer s, or in no orbital, as between the atoms. Most metals' empty p shells aren't projected on, so their neighbours' counts and shares take in part of that weight."], "structure": {"cell": {"a": 2.786, "b": 18.661, "c": 2.801}, "sites": [["Mo", "2a", 0, 0, 0], ["Rh", "4j", 0, 0.4022, 0.5], ["Zn", "4i", 0, 0.1895, 0]], "relaxed_in": "r²SCAN", "starting_structure": "a calculated one from the Alexandria database"}, "values": {"filled_shells": {"Mo 4d": {"electrons_per_atom": 5.1, "centre_eV": -2.82, "lower_mark_eV": -5.0, "upper_mark_eV": -0.5}, "Rh 4d": {"electrons_per_atom": 8.4, "centre_eV": -2.81, "lower_mark_eV": -5.0, "upper_mark_eV": -1.0}, "Zn 3d": {"electrons_per_atom": 10.0, "centre_eV": -7.31, "lower_mark_eV": -7.8, "upper_mark_eV": -6.7}}, "states_at_the_fermi_level_per_eV_per_atom": 0.46, "mean_states_per_eV_per_atom_in_ranges_from_the_fermi_level": {"−1.5 to 0 eV": 0.83, "−0.3 to 0 eV": 0.51, "0 to 0.3 eV": 0.41, "0 to 1.5 eV": 0.52}, "shares_at_the_fermi_level_percent": {"Rh 4d": 40, "Mo 4d": 35, "Zn 3d": 1, "the rest": 25}, "states_at_the_fermi_level_per_eV_per_atom_of_its_element": {"Mo 4d": 0.81, "Rh 4d": 0.46, "Zn 3d": 0.008}}, "ground_state": {"method": "r²SCAN", "program": "our DFT code", "energy_above_hull_meV_per_atom": 113, "magnetic_order": "none"}, "notes_on_the_results": {"notes": ["Within 1.5 eV of the Fermi level the density of states, per eV and atom and averaged over about 0.1 eV, is highest (1.26) at −1.30 eV. Within 1.5 eV of the Fermi level it is lowest (0.40) at +0.20 eV."]}, "run_times": {"this_property": ["Our DFT code, r²SCAN single point with density of states (5 atoms, 13×13×13 k-mesh, 13,248-point k-mesh for the density of states): 47 s on 16 vCPUs (Intel Xeon)."]}}